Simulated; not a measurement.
{"formula": "Bi2WO6", "space_group": "Pca2_1", "property": "point defect", "of": {"defect": "interstitial Bi"}, "method": {"name": "HSE06 supercell at one k-point, with the atoms held where r²SCAN left them after a search in PBEsol, and corrected for its size", "program": "VASP 6.6.1, with our DFT code for the band gap and the permittivities, and pydefect 0.10.1 for the correction", "known_error": "This sort of defect wasn't checked systematically, but donors' levels deeper than 0.1 eV were 0.3 eV from measured ones on average, and anion vacancies' 0.5 eV."}, "notes": ["Charges from +5 to +1 were calculated, in a supercell of 144 atoms whose images lie 11.0 Å apart. There, at one mean-value k-point, away from Γ, VASP relaxed 19 defect structures with PBEsol, and then, with r²SCAN, the best at each charge that the defect held. A relaxation stops, often at its first step in the second functional, once it is predicted to gain under 4 meV more in the first or 8 meV in the second, and that gain is counted. One that runs out of steps may have up to 50 meV left. The size correction (after Kumagai and Oba) uses a static permittivity of 34 to 49 by axis.", "Only its likeliest places were calculated, so a lower one may have been missed. Only the nearest neighbours are listed, so longer bonds may be left out.", "In such a compound of Bi and W, HSE06's gap may be too wide as well as too narrow, and the levels' depths err with it."], "caution": "Some of these results are doubtful; see the notes after them.", "values": {"host_band_gap_eV": 3.35, "stable_charges": null, "transition_levels": [{"charges": "+5/+3", "above_valence_band_eV": 1.14, "below_conduction_band_eV": 2.21}, {"charges": "+3/+1", "above_valence_band_eV": 2.64, "below_conduction_band_eV": 0.72}, {"charges": "+1/0", "above_valence_band_eV": null, "below_conduction_band_eV": null}]}, "structure": {"cell": {"a": 5.48, "b": 16.569, "c": 5.5}, "sites": [["Bi", "4a", 0.0228, 0.0768, 0], ["Bi", "4a", 0.0242, 0.5768, 0.4917], ["W", "4a", -0.0042, 0.7503, 0.0297], ["O", "4a", 0.0701, 0.1422, 0.6092], ["O", "4a", 0.0755, 0.643, 0.0977], ["O", "4a", 0.2149, 0.7694, 0.7952], ["O", "4a", 0.2283, 0.2688, 0.8498], ["O", "4a", 0.2356, 1.0003, 0.2863], ["O", "4a", 0.2352, 0.5005, 0.7766]], "relaxed_in": "r²SCAN", "starting_structure": "a measured one from the Crystallography Open Database"}, "ground_state": {"method": "r²SCAN", "program": "our DFT code", "energy_above_hull_meV_per_atom": 0, "magnetic_order": "none"}, "notes_on_the_results": {"notes": ["VASP then ran HSE06 on five of the defect's structures and on the perfect cell, with the atoms held. Those are the states that were stable in r²SCAN or might become so, and the hybrid hasn't tested any other charge. The valence-band top is the perfect cell's highest level, moved by r²SCAN's step from its k-point to the true top, and the gap of 3.4 eV is HSE06's by our DFT code. These values leave out spin–orbit coupling, which narrows the ground state's gap by 0.03 eV.", "The study in r²SCAN has these doubts. No charge more negative than +1 was calculated. The defect may rearrange again to take more carriers, so which of those are stable isn't known. The hybrid ran only on its structures, so a level beside a charge of 0 isn't settled here either.", "As the Fermi level rises through the gap, the defect's charge seems to go from +5 to +3, then +1, then 0. (+5/+3) lies 1.14 eV above the valence-band top and 2.21 eV below the conduction-band bottom. It takes more than one electron at once (negative U), and there the charge +4 lies 0.26 eV higher. (+3/+1) lies 2.64 eV above the valence-band top and 0.72 eV below the conduction-band bottom. It takes more than one electron at once (negative U), and there the charge +2 lies 0.43 eV higher. (+1/0) isn't settled: at a charge of 0, its electron might trap itself in so polar a crystal, and no distortion that would trap it was calculated. It isn't known whether the defect can turn negative.", "Counting from the valence-band top, the study from r²SCAN's energies, in the same gap, has (+5/+3) at 1.22 eV; (+3/+1) at 2.62 eV; (+1/0) not settled. Not all of that study's levels are settled.", "At a charge of +3, it has 5 O at 2.18 to 2.60 Å, and one Bi atom has moved 0.7 Å away from it. At a charge of +1, it has 4 O at 2.23 to 2.57 Å, and one Bi atom has moved 1.5 Å away from it. At a charge of +5, it has 5 O at 2.03 to 2.07 Å, and one Bi atom has moved 1.3 Å away from it.", "At a charge of +5 the correction for the cell's size is 1.3 eV. It takes the charge as a point, and hasn't been tested here at so high a charge, so what rests on that state is less sure than usual.", "The remaining notes are on the crystal's structure and ground state.", "Without spin–orbit coupling, a wide gap in r²SCAN of an oxide of Bi is typically within about 10% of the measured edge of absorption."]}, "run_times": {"this_property": ["Our DFT code, r²SCAN single point (36 atoms, 18 k-points): 54 s on 4 vCPUs (Intel Xeon Platinum 8488C).", "Our DFT code, HSE06 single point with band energies (36 atoms, 18 k-points, bands at 1 k-point): 3.6 min on 16 vCPUs (AMD EPYC).", "Our DFT code, r²SCAN single point with band energies (36 atoms, 36 k-points, bands at 4 k-points): 41 s on 4 vCPUs (AMD EPYC).", "Our DFT code, r²SCAN DFPT Γ-point phonons, permittivity and Born charges with their ground state (36 atoms, 32 k-points, further k-points of its own for the field's response): 10 s on one H100 GPU.", "pydefect, finite-size charge corrections, 29 runs: 2 to 5 s each on 4 vCPUs, summing to 71 s.", "Its runs, timed or not, include those on the perfect crystal, and the semilocal search for the defect's structures."]}}